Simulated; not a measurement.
{"formula": "CoZnSb6", "space_group": "C2/m", "property": "relaxed structure and formation energy", "method": {"name": "r²SCAN+rVV10", "program": "dft"}, "notes": ["A learned potential took the relaxation's first steps, and DFT finished it. No distortion of lower symmetry was looked for, except any that an order of spins or orbitals brings, so the crystal may be unstable against one.", "The values with spin–orbit coupling rest on a further run, with no atom moved. All the others leave it out.", "The hull is built from a list of measured and predicted phases of these elements, in the same method. Most of those were relaxed by a learned potential and then loosely by DFT, which in a few left the potential's cell as it was.", "In our tests the cohesive energies of 22 transition metals missed by 0.4 eV per atom on average, and a compound carries its elements' errors in proportion.", "The states at the Fermi level are averaged over about 0.1 eV.", "A label such as Sb1 counts that element's sites, in the structure's order.", "Our list of phases has no other structure of this formula, so none was compared.", "r²SCAN puts the magnetic metals Cr, Fe and Co too low in energy beside many of their compounds, so one that has been made can seem unstable, most of all where that element is among its competing phases. In our tests, the formation energies of CoSb, Co₂P, Zr₂Co, HfCo₂, FeGe, FeSi and Cr₃Si lay about 0.1 to 0.2 eV per atom above measured ones, but those of Pt's alloys with Cr or Fe (CrPt₃, FePt, FePt₃ and Fe₃Pt) lay about as far below."], "structure": {"cell": {"a": 13.14, "b": 9.211, "c": 9.377, "beta": 134.29}, "sites": [["Co", "4e", 0.25, 0.25, 0], ["Zn", "4f", 0.25, 0.25, 0.5], ["Sb", "4i", 0.1483, 0, 0.2924], ["Sb", "4i", 0.1574, 0, 0.9861], ["Sb", "8j", 0.0163, 0.3408, 0.6697], ["Sb", "8j", 0.156, 0.3436, 0.1418]], "relaxed_in": "r²SCAN+rVV10", "before_relaxation": {"source": "a calculated one from the Alexandria database", "space_group": "C2/m", "cell": {"a": 13.291, "b": 9.29, "c": 9.511, "beta": 134.2}, "sites": [["Co", "4e", 0.25, 0.25, 0], ["Zn", "4f", 0.25, 0.25, 0.5], ["Sb", "4i", 0.1484, 0, 0.2891], ["Sb", "4i", 0.1586, 0, 0.9839], ["Sb", "8j", 0.0171, 0.3402, 0.6714], ["Sb", "8j", 0.1562, 0.3415, 0.1415]]}}, "values": {"formation_energy_eV_per_atom": 0.014, "energy_above_hull_meV_per_atom": 111, "cohesive_energy_eV_per_atom": 2.92, "band_gap_eV": 0.0, "states_at_fermi_level_per_eV_per_atom": 0.37, "unenhanced_sommerfeld_coefficient_mJ_per_K2_per_mol_of_atoms": 0.88, "density_g_per_cm3": 6.99, "volume_Å3_per_atom": 25.39, "magnetic_order": "none", "formation_energy_with_spin_orbit_eV_per_atom": 0.015, "band_gap_with_spin_orbit_eV": 0.0, "states_at_fermi_level_with_spin_orbit_per_eV_per_atom": 0.39, "dimensions_of_bonding": 3, "is_polar": false, "nearest_neighbours_Å": {"Co–Sb": 2.52, "Zn–Sb": 2.69}, "neighbours": {"Co": "6 Sb (2 at 2.52, 2 at 2.54 and 2 at 2.56 Å) [octahedron, angles 84 to 96°]", "Zn": "6 Sb (2 at 2.69, 2 at 2.78 and 2 at 2.79 Å) [octahedron, angles 79 to 101°]", "Sb1": "2 Zn at 2.69 Å and 2 Sb at 2.88 and 2.96 Å", "Sb2": "2 Co at 2.56 Å (128° apart) and 2 Sb at 2.88 and 2.96 Å", "Sb3": "1 Co at 2.54 Å, 1 Zn at 2.78 Å and 2 Sb at 2.90 and 2.93 Å", "Sb4": "1 Co at 2.52 Å, 1 Zn at 2.79 Å and 2 Sb at 2.88 and 2.94 Å"}, "lowest_mixture_of_other_formulas": [{"formula": "CoSb3", "space_group": "Im-3", "share_of_atoms": 0.5, "formation_energy_eV_per_atom": -0.152, "structure_is_from": "the Materials Project"}, {"formula": "ZnSb2", "space_group": "P2_1/c", "share_of_atoms": 0.375, "formation_energy_eV_per_atom": -0.056, "structure_is_by_analogy": true}, {"formula": "Sb", "share_of_atoms": 0.125}], "energy_above_that_mixture_meV_per_atom": 111}, "notes_on_the_results": {"notes": ["The formation energy is relative to ferromagnetic fcc Co (lower in r²SCAN+rVV10 than its usual form), hcp Zn and rhombohedral Sb.", "No lower state came from starting with parallel or opposed spins."], "on_the_method": {"known_error": "On compounds with a large volume per atom in our tests, it missed measured formation enthalpies by 0.06 eV per atom and volumes by 1.7% on average. Its competing phases and elements may have used any of our builds. Put on one zero, their energies agreed within 0.13 meV per atom in nine of ten, but about one magnetic run in fifty ended in another state."}}, "run_times": {"relaxation_and_ground_state": ["The learned potential PET-OMat, first guess at the structure, which DFT may not use (16 atoms): 10 s on 4 vCPUs (AMD EPYC).", "r²SCAN+rVV10 single point, 13 runs: from 11 s (16 atoms, 100 k-points, light settings) to 56 s (32 atoms, 50 k-points, spin-polarised, light settings) on 16 vCPUs (Intel Xeon), summing to 5.4 min.", "r²SCAN+rVV10 relaxation (16 atoms, 105 k-points, 7 steps): 42 s on 16 vCPUs (Intel Xeon).", "r²SCAN+rVV10 single point with band energies (16 atoms, 108 k-points, bands at 171 k-points): 56 s on 16 vCPUs (Intel Xeon).", "r²SCAN+rVV10 single point with density of states (16 atoms, 45 k-points, 360-point k-mesh for the density of states): 31 s on 16 vCPUs (Intel Xeon).", "r²SCAN+rVV10+SOC single point with density of states (16 atoms, 45 k-points, 360-point k-mesh for the density of states): 63 s on 16 vCPUs (Intel Xeon).", "Together these used 2.3 vCPU-hours."]}}